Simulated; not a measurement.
{"formula": "Bi(CO3)F", "space_group": "P-62m", "property": "refractive index and optical absorption", "method": {"name": "r²SCAN with spin–orbit coupling, by independent particles, with the shift that would give HSE06's gap without the coupling, and without excitons, local fields or phonons", "program": "dft", "known_error": "In our tests it missed 15 measured gaps of compounds of Tl, Pb or Bi by 0.4 eV on average, mostly too low, and eight refractive indices were 4% too high."}, "notes": ["Each transition is smeared by 0.1 eV, which limits how well an onset is placed.", "Local fields, which are strong in a molecule or a molecular ion, would lower the index most along its bonds, and can halve the birefringence, though they hardly changed a carbonate's.", "The remaining notes are on the crystal's structure and ground state.", "With spin–orbit coupling a gap in r²SCAN is usually too narrow, so it needn't be nearer the real one than the gap without."], "values": {"refractive_index_at_long_wavelengths": 2.05, "electronic_permittivity": 4.18, "refractive_index_at_589_nm": 2.11, "refractive_index_at_589_nm_by_polarisation": {"across c": 2.02, "along c": 2.27}, "birefringence_at_long_wavelengths": 0.212, "birefringence_at_589_nm": 0.249, "abbe_number": 23, "onset_of_direct_absorption_at_1_per_μm_eV": 4.32, "onset_above_band_gap_eV": 0.24, "onset_of_direct_absorption_at_10_per_μm_eV": 4.64, "direct_absorption_at_589_nm_per_μm": 0, "efficiency_of_an_ideal_solar_cell_0.5_μm_thick_by_direct_absorption_percent": 0.0}, "structure": {"cell": {"a": 7.118, "c": 4.836}, "sites": [["Bi", "3f", 0.3235, 0, 0], ["C", "3g", 0.6077, 0, 0.5], ["O", "3g", 0.4258, 0, 0.5], ["O", "6i", 0.6931, 0, 0.2677], ["F", "1a", 0, 0, 0], ["F", "2c", "1/3", "2/3", 0]], "relaxed_in": "r²SCAN", "starting_structure": "a guess, made by putting other elements into another crystal's structure, and relaxing or resizing it with learned potentials"}, "ground_state": {"method": "r²SCAN", "program": "dft", "energy_above_hull_meV_per_atom": 13, "magnetic_order": "none"}, "notes_on_the_results": {"notes": ["Every transition is moved up by 1.07 eV, which without the coupling would make the least direct gap 4.90 eV, as in HSE06. The coupling narrows r²SCAN's least direct gap by 0.81 eV, to 3.02 eV, which the shift makes 4.09 eV. It narrows r²SCAN's band gap by 0.81 eV, and the same change turns the 4.89 eV in HSE06 into 4.08 eV.", "Some polarisation reaches 1 per μm at 4.25 eV, and at 4.43 eV all of them do, a spread of 0.18 eV. By axis, it is first reached at 4.43 eV across c and 4.25 eV along c.", "Up to 11 eV, the mean ε₂, smoothed, has peaks of 4.0 at 4.9 eV, 4.8 at 6.0 eV, 5.2 at 7.7 eV and 5.2 at 8.8 eV.", "Without the coupling, by the same functional and shift, absorption would reach 1 per μm at 5.52 eV, which is 0.63 eV above its band gap of 4.89 eV; the spread between polarisations would be 0.52 eV; the index at 589 nm would be 2.03; the Abbe number would be 32.4; a film's efficiency would be 0.0%.", "The remaining notes are on the crystal's structure and ground state.", "Without spin–orbit coupling, a wide gap in r²SCAN of an oxide of Bi is typically within about 10% of the measured edge of absorption."]}, "run_times": {"this_property": ["r²SCAN single point (18 atoms, 80 k-points): 10 s on 4 vCPUs (AMD EPYC).", "HSE06 single point with band energies (18 atoms, 36 k-points, bands at 3 k-points): 30 s on 16 vCPUs (AMD EPYC).", "r²SCAN+SOC single point with band energies (18 atoms, 80 k-points, with a search for the band edges over many further k-points): 17 s on 16 vCPUs (AMD EPYC).", "r²SCAN+SOC single point with independent-particle optics (18 atoms, 96 k-points, 12,000-point k-mesh for the optics, 98 empty bands): 33 min on 32 vCPUs (AMD EPYC).", "r²SCAN single point with independent-particle optics (18 atoms, 96 k-points, 12,000-point k-mesh for the optics, 49 empty bands): 5.3 min on 16 vCPUs (AMD EPYC).", "r²SCAN single point with independent-particle optics (18 atoms, 96 k-points, 49 empty bands): 6.5 min on 4 vCPUs (AMD EPYC).", "Together these used 20 vCPU-hours."]}}